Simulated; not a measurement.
{"formula": "ScTiIn2", "space_group": "P4/mmm", "property": "magnetic moments under pressure", "method": {"name": "r²SCAN, from cells of slightly less and more volume with the shape and atoms relaxed, at 0 K", "program": "dft", "known_error": "In our tests of r²SCAN on three strongly magnetic metals, the net moment's fall with pressure was within 12% of the measured one in two of them, but three times too small in YFe₂, and in 29 crystals whose d ln m/d ln V was 1 or more, another meta-GGA found no magnetic order in half, and typically differed by a factor of two in the rest."}, "notes": ["The remaining notes are on the crystal's structure and ground state.", "r²SCAN can give a metal moments that are too large, or that the real one lacks, and can choose the wrong order."], "values": {"log_moment_slope_with_log_volume": 0.58, "hydrostatic_bulk_modulus_GPa": 81.7}, "structure": {"cell": {"a": 4.341, "c": 4.423}, "sites": [["Sc", "1a", 0, 0, 0], ["Ti", "1c", 0.5, 0.5, 0], ["In", "2e", 0, 0.5, 0.5]], "relaxed_in": "r²SCAN", "starting_structure": "a calculated one from the Alexandria database"}, "ground_state": {"method": "r²SCAN", "program": "dft", "energy_above_hull_meV_per_atom": 0, "magnetic_order": "antiferromagnetic"}, "notes_on_the_results": {"notes": ["With 2% less and more volume (steps of 0.02 in ln V), and the shape and atoms relaxed, in the same magnetic order, the pressure changes by +1.71 and −1.56 GPa, which is a bulk modulus of 81.7 GPa. Each 1% of volume changes a by 0.34% and c by 0.32%.", "The integral of the spin density's size, which is 0.59 μB per atom, changes by −1.14% when squeezed and by +1.17% when stretched, so d ln m/d ln V is 0.58."]}, "run_times": {"this_property": ["r²SCAN relaxation in a fixed cell, 5 runs (8 atoms, 512 k-points, spin-polarised, 1 step): 6 to 9 s each on 16 vCPUs, summing to 41 s."]}}